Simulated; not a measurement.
{"formula": "TiCuZn6", "space_group": "P4/mmm", "property": "plasma frequency and Fermi velocity", "method": {"name": "r²SCAN", "program": "The DFT code and BoltzTraP2 26.3.1", "known_error": "In our tests on 28 metals, its plasma frequencies missed the measured ones by 13% in the median and were mostly too high, most of all in the magnets Fe and FeSn, at 1.7 and 2.6 times the measured."}, "notes": ["BoltzTraP2 interpolated the bands from 180 irreducible k-points. The sums over the Fermi surface are at 300 K, without spin–orbit coupling. The plasma frequency is Drude's, unscreened. All electrons are taken to have one mean free path λ, which isn't calculated. Correlations that make electrons heavier are left out.", "These are the figures of the magnetic order that is given, and can change much with that order."], "caution": "The crystal's structure or ground state is in some doubt; see the notes after the results.", "values": {"plasma_frequency_eV": 5.18, "rms_fermi_velocity_1e5_m_per_s": 6.77, "resistivity_times_mean_free_path_1e-16_ohm_m2": 13.5, "lowest_plasma_frequency_eV": 3.85, "highest_plasma_frequency_eV": 5.74, "resistivity_times_mean_free_path_along_best_axis_1e-16_ohm_m2": 11.4, "resistivity_times_mean_free_path_along_worst_axis_1e-16_ohm_m2": 21.9, "spin_polarisation_of_current_percent": -13}, "structure": {"cell": {"a": 4.028, "c": 6.844}, "sites": [["Ti", "1a", 0, 0, 0], ["Cu", "1b", 0, 0, 0.5], ["Zn", "1c", 0.5, 0.5, 0], ["Zn", "1d", 0.5, 0.5, 0.5], ["Zn", "4i", 0, 0.5, 0.2627]], "relaxed_in": "r²SCAN", "starting_structure": "a calculated one from the Alexandria database"}, "ground_state": {"method": "r²SCAN", "program": "dft", "energy_above_hull_meV_per_atom": 33, "magnetic_order": "ferromagnetic"}, "notes_on_the_results": {"notes": ["The plasma frequency is 5.74 eV in the ab plane and 3.85 along c, with a root mean square of 5.18.", "The resistivity times λ is 11.4 × 10⁻¹⁶ Ω m² in the ab plane and 21.9 along c, with a harmonic mean of 13.5.", "The mean plasma frequency is 3.42 eV for the majority spin and 3.90 eV for the minority spin, which add in squares. In these sums the two spins have 0.15 and 0.16 states per eV and atom, with root-mean-square velocities of 6.36 and 7.15 × 10⁵ m/s. With one relaxation time, the current's spin polarisation is 13%, in favour of the minority spin.", "The remaining notes are on the crystal's structure and ground state.", "DFT often gives a metal weak moments that the real one lacks, so this one's may not be real."]}, "run_times": {"this_property": ["r²SCAN single point with band energies, 3 runs (8 atoms, 720 k-points, spin-polarised): from 11 s (bands at 75 k-points) to 17 s (bands at 320 k-points) on 16 vCPUs (AMD EPYC), summing to 43 s.", "BoltzTraP2, band interpolation and Boltzmann transport, 2 runs (8 atoms, 10 bands): 16 s (75 irreducible k-points) and 17 s (180 irreducible k-points) on 4 vCPUs (AMD EPYC).", "Together these used 14 vCPU-minutes."]}}